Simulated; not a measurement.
{"formula": "BaAg2F8", "space_group": "I-4", "property": "spin–orbit splittings at the band edges", "method": {"name": "r²SCAN with spin–orbit coupling", "program": "dft", "known_error": "In our tests on 11 semiconductors with no atom heavier than tellurium, r²SCAN's split-off energies were typically 5% under the measured ones (in Carrier and Wei, arXiv:cond-mat/0403409), while its gaps are usually too narrow, and its spin splittings have had only one test against measurement (Sakano et al., arXiv:1205.3005)."}, "notes": ["The bands, and so the gap, were made self-consistent with spin–orbit coupling, with no atom moved.", "Coordinates of k are in the reciprocal axes of the conventional cell.", "The remaining notes are on the crystal's structure and ground state.", "In our tests on oxides and fluorides of Cu or Ag that is beyond divalent, the gap in r²SCAN was typically 45 to 65% narrower than HSE06's, which may itself be too wide."], "caution": "Some of these results are doubtful; see the notes after them.", "structure": {"cell": {"a": 9.769, "c": 7.175}, "sites": [["Ag", "8g", 0.1607, 0.2166, 0.6182], ["Ba", "2a", 0, 0, 0], ["Ba", "2c", 0, 0.5, 0.25], ["F", "8g", 0.0213, 0.827, 0.7011], ["F", "8g", 0.041, 0.7822, 0.2878], ["F", "8g", 0.105, 0.6065, 0.9562], ["F", "8g", 0.1577, 0.2482, 0.025]], "relaxed_in": "r²SCAN", "starting_structure": "a guess, made by putting other elements into another crystal's structure, and relaxing or resizing it with learned potentials"}, "values": {"r²SCAN_gap_without_the_coupling_eV": 2.31, "r²SCAN_gap_with_the_coupling_eV": 2.26, "valence_top_at": "near k = (0.25, 0.37, 0.54)", "conduction_bottom_at": "near k = (0.33, 0.5, 0)", "valence_spin_splitting_meV": 31, "valence_spin_splitting_coefficient_α_eV_Å": 0.12, "conduction_spin_splitting_meV": 3, "conduction_spin_splitting_coefficient_α_eV_Å": "under 0.05"}, "ground_state": {"method": "r²SCAN", "program": "dft", "energy_above_hull_meV_per_atom": 0, "magnetic_order": "none"}, "notes_on_the_results": {"notes": ["r²SCAN's gap with the coupling, 2.26 eV, is well under HSE06's with spin–orbit coupling, 3.90, which can make the spin splittings many times too large.", "Without the coupling, neither edge is a threefold level that lies clear of the other bands, so no split-off energy is given.", "Spins at the valence edge: the band's two branches lie 31 meV apart. The edge lies 0.183 Å⁻¹ from the zone-boundary point k = (0.5, 0, 0.5), where time reversal makes them meet, and 10 meV higher than the band there. Near that point they part by 2αk, with a linear coefficient α of 0.12 eV Å roughly along [3 2 −1], 0.08 roughly along [1 −2 −1], and next to nothing at right angles to both. The spins mix Rashba's pattern with a radial one. Their component along any one axis makes up at most 73% of their squared length, with each direction of k weighted by its splitting squared. The points that are equivalent to it, or nearly, have other axes, and over them all the share is 45%. Rashba's pattern makes up 45% of the spins' squared length, with the same weights.", "Spins at the conduction edge: the band's two branches lie 3.5 meV apart. The edge lies 0.107 Å⁻¹ from the zone-boundary point k = (0.5, 0.5, 0), where time reversal makes them meet, and 2.0 meV lower than the band there. Near that point they have no splitting that is linear in k, or one with a coefficient under 0.05 eV Å. The fit gives about 0.020, which is too small to be resolved here."]}, "run_times": {"this_property": ["r²SCAN+SOC single point with band energies (22 atoms, 32 k-points, with a search for the band edges over many further k-points): 77 s on 16 vCPUs (AMD EPYC)."]}}